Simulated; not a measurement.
{"formula": "KCeVS4", "space_group": "P2_1/m", "property": "orbital make-up of the electronic states", "method": {"name": "r²SCAN+rVV10, with Löwdin's projections of the states", "program": "our DFT code", "known_error": "In our tests on 61 crystals, our DFT code and VASP agreed within 0.05 eV on a centre and 1 point on a share nine times in ten, but another choice of orbitals often changes a share by 10 to 60% of itself, and typically moves a centre by 0.1 eV, or by 0.3 for an early metal's d and 0.7 for a metal's p."}, "notes": ["Our DFT code projects the states on free atoms' orbitals, made orthogonal by Löwdin's method, and our own script averages over energy, so counts and shares are approximate.", "A shell's centre is the mean energy of the middle 80% of its filled states, over all its element's atoms, and its marks are the means around their 10% and 90% points. Its count includes its share of the bonds, so a formally empty shell has one too.", "Energies are from the Fermi level, and states are counted down to −12 eV, or −17 for K 3p, Ce 5d, V 3d and S 3p. A shell may have gaps between its marks, so its centre is a mean and needn't be a level. Weight in a distant band can pull a mark far out, and the centre too.", "Densities of states are of both spins, and are converged to about 5%, except beside narrow peaks and in dips. Those at the Fermi level are averaged over about 0.1 eV, so beside a steep edge they take in its tail.", "The empty d shell of K isn't projected on, though those of Ca, Sr and Ba are. So the other atoms' figures take in part of that weight, and can read up to about a fifth higher than they would beside one of those three.", "The rest of the states lies in shells that aren't named, such as most elements' outer s, or in no orbital, as between the atoms. Most metals' empty p shells aren't projected on, so their neighbours' counts and shares take in part of that weight.", "The d shell of Ce is wide enough to take in part of the neighbours' states, so its weight in the filled states and at the Fermi level can be too high.", "These states are calculated without spin–orbit coupling, which would split Ce 4f.", "The remaining notes are on the crystal's structure and ground state.", "r²SCAN leaves the 4f electron of trivalent Ce at the Fermi level, which can make an insulator a metal. A partly filled 4f shell has several states in r²SCAN, and a calculation can end in one that is up to 0.1 eV per atom above the lowest.", "Without a U, r²SCAN+rVV10 can turn an insulating sulfide or selenide with moments into a metal, as r²SCAN did GaV₄S₈ in our tests, though most such metals had no gap in HSE06 either.", "r²SCAN+rVV10 can give a metal moments that are too large, or that the real one lacks, and can choose the wrong order."], "caution": "The crystal's structure or ground state is in some doubt; see the notes after the results.", "structure": {"cell": {"a": 6.697, "b": 6.431, "c": 8.618, "beta": 107.99}, "sites": [["K", "2e", 0.2216, 0.25, 0.4334], ["Ce", "2e", 0.2629, 0.25, 0.946], ["V", "2e", 0.7129, 0.25, 0.81], ["S", "2e", 0.9078, 0.25, 0.0689], ["S", "2e", 0.9167, 0.25, 0.6546], ["S", "4f", 0.4897, 0.5084, 0.7754]], "relaxed_in": "r²SCAN+rVV10", "starting_structure": "a calculated one from the Alexandria database"}, "values": {"filled_shells": {"K 3p": {"electrons_per_atom": 6.0, "centre_eV": -14.19, "lower_mark_eV": -14.3, "upper_mark_eV": -13.9}, "Ce 5d": {"electrons_per_atom": 1.8, "centre_eV": null, "lower_mark_eV": null, "upper_mark_eV": -2.3}, "Ce 4f": {"electrons_per_atom": 1.2, "centre_eV": -0.53, "lower_mark_eV": -2.7, "upper_mark_eV": -0.2}, "V 3d": {"electrons_per_atom": 3.7, "centre_eV": -3.09, "lower_mark_eV": null, "upper_mark_eV": -0.2}, "S 3p": {"electrons_per_atom": 4.7, "centre_eV": -3.3, "lower_mark_eV": -4.6, "upper_mark_eV": -2.1}}, "states_at_the_fermi_level_per_eV_per_atom": 0.32, "mean_states_per_eV_per_atom_in_ranges_from_the_fermi_level": {"−1.5 to 0 eV": 0.19, "−0.3 to 0 eV": 0.72, "0 to 0.3 eV": 0.36, "0 to 1.5 eV": 1.1}, "shares_at_the_fermi_level_percent": {"V 3d": 59, "S 3p": 24, "Ce 4f": 9, "Ce 5d": 5, "the rest": 3}, "states_at_the_fermi_level_per_eV_per_atom_of_its_element": {"Ce 5d": 0.1, "Ce 4f": 0.2, "V 3d": 1.3, "S 3p": 0.13}}, "ground_state": {"method": "r²SCAN+rVV10", "program": "our DFT code", "energy_above_hull_meV_per_atom": 78, "magnetic_order": "ferromagnetic", "kind_of_order_is_decided_in_this_method": false}, "notes_on_the_results": {"notes": ["Part of Ce 5d lies far down, among the s bands, which pull its lower mark down to −12.9 eV, and can pull its centre too, which comes out at −4.61 eV, so neither is given as a value.", "Part of V 3d lies far down, among the s bands, which pull its lower mark down to −6.2 eV, so that isn't given as a value.", "Within 1.5 eV of the Fermi level the density of states, per eV and atom and averaged over about 0.1 eV, is highest (2.90) at the upper end of that range. Unaveraged, it is under 0.002, as in a gap or a very light band, from about −1.48 to −0.48 eV.", "The remaining notes are on the crystal's structure and ground state.", "The magnetic order is undecided, since the lowest states are too close to rank with confidence."]}, "run_times": {"this_property": ["Our DFT code, r²SCAN+rVV10 single point with density of states (14 atoms, 180 k-points, 880-point k-mesh for the density of states, spin-polarised): 2.3 min on 16 vCPUs (AMD EPYC)."]}}